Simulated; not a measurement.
{"formula": "NaBaMoF6", "space_group": "P312", "property": "relaxed structure and formation energy", "method": {"name": "r²SCAN+U (U = 2.7 eV on Mo)", "program": "dft", "known_error": "On oxides and halides with a U in our tests, it missed measured formation enthalpies by 0.03 eV per atom and volumes by 1% on average. Its competing phases and elements may have used any of our builds. Put on one zero, their energies agreed within 0.13 meV per atom in nine of ten, but about one magnetic run in fifty ended in another state."}, "notes": ["A learned potential took the relaxation's first steps, and DFT finished it. No distortion of lower symmetry was looked for, except any that an order of spins or orbitals brings, so the crystal may be unstable against one.", "The hull is built from a list of measured and predicted phases of these elements, in the same method. Most of those were relaxed by a learned potential and then loosely by DFT, which in a few left the potential's cell as it was.", "The energies of the metals with a U, and of O₂, F₂ and Cl₂, each have a shift that is fitted to measured formation enthalpies.", "In our tests on fluorides of Cr and Co, the method favoured the metal's higher valence by about 0.2 eV per metal atom, which bears on the energy above the hull.", "The formation energy is relative to bcc Na, bcc Ba, Mo's fitted energy and F₂'s fitted energy.", "Our list of phases has no other structure of this formula, so none was compared.", "The gap in r²SCAN+U may be too narrow, but a U on Mo or W can also open a gap in a crystal that is really a metal.", "r²SCAN+U can choose the wrong magnetic order, or give one to a crystal that really has none."], "caution": "Some of these results are doubtful; see the notes after them.", "structure": {"cell": {"a": 5.726, "c": 5.5}, "sites": [["Na", "1a", 0, 0, 0], ["Ba", "1d", "1/3", "2/3", 0.5], ["Mo", "1e", "2/3", "1/3", 0], ["F", "6l", 0.3609, 0.0409, 0.7893]], "relaxed_in": "r²SCAN+U (U = 2.7 eV on Mo)", "before_relaxation": {"source": "a calculated one from the Alexandria database", "space_group": "P312", "cell": {"a": 5.846, "c": 5.546}, "sites": [["Na", "1a", 0, 0, 0], ["Ba", "1d", "1/3", "2/3", 0.5], ["Mo", "1e", "2/3", "1/3", 0], ["F", "6l", 0.3619, 0.0401, 0.7878]]}}, "values": {"formation_energy_eV_per_atom": -3.326, "energy_above_hull_meV_per_atom": 8, "band_gap_eV": 4.35, "gap_is_direct": false, "least_direct_gap_eV": 4.4, "density_g_per_cm3": 3.94, "volume_Å3_per_atom": 17.35, "magnetic_order": "ferromagnetic", "kind_of_order_is_decided_in_this_method": false, "net_moment_μB_per_formula_unit": 3.0, "dimensions_of_bonding": 3, "is_polar": false, "nearest_neighbours_Å": {"Mo–F": 2.07, "Na–F": 2.28, "Ba–F": 2.61}, "neighbours": {"Na": "6 F at 2.28 Å [NaF₆ octahedron, angles 76 to 96°]", "Ba": "6 F at 2.61 Å [BaF₆ octahedron, angles 87 to 98°]", "Mo": "6 F at 2.07 Å [MoF₆ octahedron]", "F": "1 Mo at 2.07 Å, 1 Na at 2.28 Å and 1 Ba at 2.61 Å"}, "shortest_distances_of_other_pairs_Å": {"Na–Mo": 3.31}, "lowest_mixture_of_other_formulas": [{"formula": "BaMoF5", "space_group": "P2_12_12_1", "share_of_atoms": 0.518, "formation_energy_eV_per_atom": -3.42, "structure_is_by_analogy": true}, {"formula": "Na3MoF6", "space_group": "P2_1/c", "share_of_atoms": 0.37, "formation_energy_eV_per_atom": -2.955, "structure_is_by_analogy": true}, {"formula": "BaF2", "space_group": "Fm-3m", "share_of_atoms": 0.111, "formation_energy_eV_per_atom": -4.197, "structure_is_from": "the Materials Project"}], "energy_above_that_mixture_meV_per_atom": 8}, "notes_on_the_results": {"notes": ["The lowest orders that were compared lie within 1 meV per magnetic atom of each other, so in this method the crystal would order only below about 10 K, if at all, unless other pairs of spins couple more strongly.", "Through its 6 F, Na shares edges with 3 Mo, and corners with 6 Ba. Through its 6 F, Ba shares corners with 6 Na and 6 Mo. Through its 6 F, Mo shares edges with 3 Na, and corners with 6 Ba.", "The magnetic order is undecided, since the lowest states are too close to rank with confidence.", "The gap depends on the order: in r²SCAN+U and on the same k-points, another state, with opposed spins and no net moment, has a gap that is 0.14 eV wider.", "Occupations of the d shells' natural orbitals, out of 1 for each spin, with U = 2.7 eV on Mo: Mo, majority 0.99 × 2, 0.98, 0.23 × 2 and minority 0.20 × 2, 0.09 × 3.", "The band gap is indirect, from a point near k = (0.34, 0.33, 0.38) to Γ. Both edges of the gap belong to the majority spin. The least direct gap within one spin lies at Γ. Here k is in the reciprocal axes of the conventional cell."]}, "run_times": {"relaxation_and_ground_state": ["The learned potential PET-MAD, first guess at the structure, which DFT may not use (9 atoms): 12 s on 4 vCPUs (Intel Xeon).", "r²SCAN+U single point, 7 runs (spin-polarised): from 7 s (9 atoms, 80 k-points) to 25 s (18 atoms, 32 k-points, light settings) on 4 vCPUs, summing to 2.0 min.", "r²SCAN+U single point (18 atoms, 150 k-points, spin-polarised): 15 s on 16 vCPUs (AMD EPYC).", "r²SCAN+U relaxation (9 atoms, 80 k-points, spin-polarised, 5 steps): 19 s on 4 vCPUs (AMD EPYC).", "r²SCAN+U single point (9 atoms, 4×4×4 k-mesh, light settings): 10 s on 4 vCPUs (AMD EPYC).", "r²SCAN+U single point with band energies (9 atoms, 300 k-points, bands at 67 k-points, spin-polarised): 12 s on 16 vCPUs (AMD EPYC).", "r²SCAN+U single point with band energies (9 atoms, 300 k-points, bands at 33 k-points, spin-polarised): 20 s on 4 vCPUs (AMD EPYC).", "Together these used 19 vCPU-minutes."]}}